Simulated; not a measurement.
{"formula": "Ca4Cu", "space_group": "Pm-3m", "property": "Bader charges", "method": {"name": "r²SCAN, with Bader's analysis of the density", "program": "our DFT code", "known_error": "In our tests on over 100 crystals, our DFT code's and VASP's mean charges of an element differed by 0.01 e in the median, and by about 0.3 e at most, in perchlorates, where our DFT code's match a calculation with all the electrons."}, "notes": ["Sites are numbered by element in the order of the structure's list, and are given only where an element's atoms differ by 0.05 e or more.", "A Bader charge is not an oxidation state: in a salt it's usually smaller, and in an alloy it also counts how the atoms share the space.", "Our own script averages the atoms' charges, and gives any maximum of the density on a bond between two like atoms of a non-metal or metalloid to those atoms.", "Electrons between the atoms, as in an electride, count as an atom's unless the density has a maximum there."], "values": {"mean_charges_e": {"Ca": 0.81, "Cu": -3.25}, "charges_of_unlike_sites_e": {"Ca1": -0.08, "Ca2": 1.11}, "mean_basin_volumes_Å3": {"Ca": 29.2, "Cu": 68.7}}, "structure": {"cell": {"a": 5.705}, "sites": [["Ca", "1a", 0, 0, 0], ["Ca", "3c", 0, 0.5, 0.5], ["Cu", "1b", 0.5, 0.5, 0.5]], "relaxed_in": "r²SCAN", "starting_structure": "a calculated one from the Alexandria database"}, "ground_state": {"method": "r²SCAN", "program": "our DFT code", "energy_above_hull_meV_per_atom": 65, "magnetic_order": "none"}, "notes_on_the_results": {"notes": ["The remaining notes are on the crystal's structure and ground state.", "Another structure of this formula, one from Alexandria in space group C2/m, lies 16 meV per atom below the crystal."]}, "run_times": {"this_property": ["Our DFT code, r²SCAN single point with Bader charges (5 atoms, 500 k-points): 30 s on 4 vCPUs (Intel Xeon)."]}}